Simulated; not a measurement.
{"material": "amorphous SiO₂/largely crystalline HfO₂ with an oxide layer of 75% Al and 25% Ac", "family": "dipole layers between amorphous silica and largely crystalline hafnia", "design": {"dopant": "Ac", "codopant": "Al", "share": 75}, "added_cations_1e14_per_cm2": {"Ac": 1.81, "Al": 5.44}, "method": "Learned potentials made this structure. NEP89 quenched the two films, and PET-MAD relaxed them, and then, with every mass set to 25 u, melted the middle of the stack at 5000 K, held it at 3200 K for 4.5 ps, cooled it to 1400 K in 9 ps and then to 100 K, and relaxed it. r²SCAN at 500 eV (PAW, Γ point, dipole correction) then relaxed it for up to 12 steps, towards 0.12 eV/Å. Atoms tagged 0 stayed where the potentials put them, and those tagged 2 moved as one body. The undoped stacks' and crystalline oxides' values were calculated beforehand in the DFT code, with the same PAW files. A threshold shift is the vacuum step of a blank, which is the same stack with a layer of HfO₂, less this stack's.", "check_against_measurements": "This method missed its check: for six elements, differences between mean shifts were 0.32 V off, where 0.25 was allowed and predicting no change gives 0.44. That supports a large change's direction, and not its size. The other quantities are unchecked. No measured shift was compared for Ac. Measured with Al alone, in other stacks: +40 mV for each 10¹⁴/cm² (Suarez-Segovia et al., IEEE Electron Device Letters), and +0.12 V for 0.56 nm of its oxide (Zheng et al., IEEE Transactions on Electron Devices, 2022).", "limits": "There is no silicon channel, gate metal or fixed charge, and the layer was put at the interface by hand. The potentials have no explicit long-range electrostatics. PET-MAD's energies favour large dipoles more than r²SCAN's do, so it probably exaggerates differences between layers. The slab's free faces can set its gap. The melt's height is fixed by an assumed volume for each oxide, which the added thickness mostly repeats.", "note": "This is one small glass. Its step scatters from glass to glass by 0.6 to 1.2 V, depending on the layer, so only the mean of many is a prediction. A state's shares are as the DFT code divides it among the atoms, and another division would give other shares.", "zero_of_the_shifts": "The blank only adds HfO₂ to HfO₂, which should shift nothing, yet its vacuum step lies 0.26 ± 0.05 V from that of the stack with no layer, for an unknown cause. So the zero of these shifts is unsure by about that much, and those from the blank were mostly more negative than the measured ones. This layer's mean shift is negative from the blank and positive from the stack with no layer, so the calculation doesn't show which way it moves a threshold.", "threshold_shift_of_all_cells_V": {"mean": -0.082, "standard_error": 0.082, "cells": 128, "mean_from_the_stack_with_no_layer": 0.183}, "r2SCAN": {"vacuum_step_hafnia_less_silica_eV": 0.443, "slab_gap_eV": 3.722, "highest_filled_state_shares": {"Si": 0.0, "O": 0.95, "Hf": 0.05, "Al": 0.0, "Ac": 0.0}, "lowest_empty_state_shares": {"Si": 0.27, "O": 0.68, "Hf": 0.02, "Al": 0.02, "Ac": 0.0}, "threshold_shift_V": -1.684, "largest_force_left_eV_per_angstrom": 0.072, "dopants": {"Ac": {"effective_coordination_number": 6.04, "oxygen_bond_angstrom": 2.641, "share_of_its_oxygens_on_Si": 0.08, "share_of_its_oxygens_on_Hf": 0.92}, "Al": {"effective_coordination_number": 3.9, "oxygen_bond_angstrom": 1.761, "share_of_its_oxygens_on_Si": 0.48, "share_of_its_oxygens_on_Hf": 0.62}}, "Si_O_Si_bridges": 42, "oxygens_on_one_Si": 12, "O_O_bonds": 0}, "structure_from_the_learned_potentials": {"cell_angstrom": [10.5, 10.5, 29.0], "elements": "Si Si O O O O Si Si O Si Si Si O O Si O O O O O Si Si Si O Si Si O O Si Si O Si O O O O O Si Si O O O O O O O O O O O Si O Si O O O Si O O O Si O O O O O O O O Si Si O O O O O Hf Hf Hf O O O Hf O O O O O Hf O Hf O Hf O O O O Hf O O Hf O Hf Hf Hf O O Hf Hf O Hf O O O O O Hf O O O O O Hf Hf Hf O Hf O Hf O O O O O O Hf O O O O O Hf O Hf O Al O Al O O O O Ac Al O Ac O O Al Al O Al O O", "tags": "11101110100010000010101010011111000100001110011001001010010111100110010111211111121212222121212112221222111211222212111221212112221111222222112111111111111111111111", "positions_angstrom": [[1.588, 1.588, 11.321], [8.082, 1.069, 9.238], [1.888, 5.696, 9.65], [2.651, 1.291, 7.283], [2.76, 1.343, 12.393], [7.117, 10.483, 12.152], [2.839, 8.275, 12.535], [8.625, 1.405, 6.174], [9.067, 9.014, 12.496], [2.862, 2.906, 7.214], [1.826, 6.92, 8.567], [10.411, 3.842, 6.124], [3.385, 6.766, 12.673], [6.499, 3.457, 7.447], [7.624, 4.631, 7.491], [4.256, 3.054, 6.292], [7.015, 5.874, 6.668], [8.949, 10.359, 5.751], [5.356, 0.876, 13.79], [7.37, 8.236, 5.626], [6.771, 0.13, 13.749], [3.783, 0.12, 7.321], [2.556, 4.249, 10.007], [3.461, 9.398, 6.29], [8.263, 9.744, 11.259], [7.291, 8.768, 8.832], [8.755, 1.414, 7.817], [7.462, 5.0, 14.225], [9.73, 2.983, 12.356], [7.869, 3.907, 10.325], [8.393, 2.64, 13.146], [3.624, 5.173, 12.683], [2.096, 7.242, 5.421], [6.136, 8.044, 7.942], [7.091, 1.838, 5.688], [2.657, 4.383, 13.716], [9.135, 4.276, 7.037], [0.604, 6.722, 5.908], [6.324, 7.329, 6.478], [3.176, 3.6, 8.672], [1.095, 2.673, 15.333], [0.168, 1.664, 12.119], [7.422, 2.402, 9.871], [7.843, 4.937, 9.055], [9.776, 2.42, 5.542], [7.727, 8.441, 10.38], [1.586, 8.379, 9.266], [1.421, 3.504, 6.707], [3.222, 7.095, 7.744], [9.355, 3.755, 10.964], [3.409, 7.758, 6.265], [8.639, 8.682, 7.873], [6.65, 5.305, 12.832], [4.869, 7.239, 5.757], [3.284, 8.949, 11.143], [10.0, 7.893, 5.643], [8.78, 8.806, 6.224], [1.673, 0.372, 10.233], [7.026, 10.352, 9.08], [6.884, 4.449, 11.496], [1.23, 4.059, 14.426], [5.111, 4.919, 13.346], [1.643, 3.06, 10.617], [5.224, 0.85, 7.096], [3.758, 9.966, 8.782], [0.572, 4.035, 17.901], [3.634, 4.585, 11.188], [0.204, 5.249, 5.287], [0.657, 6.54, 7.525], [2.561, 9.569, 9.824], [5.748, 2.313, 6.575], [9.058, 0.34, 10.362], [6.327, 2.41, 20.116], [6.42, 9.608, 20.034], [7.973, 2.495, 23.707], [3.621, 9.252, 13.653], [7.323, 5.929, 18.369], [5.248, 0.731, 19.595], [2.354, 8.728, 18.414], [3.746, 3.658, 16.352], [6.739, 1.28, 17.889], [2.723, 5.999, 23.701], [10.105, 7.879, 19.604], [10.415, 2.498, 23.65], [4.135, 1.879, 18.309], [7.975, 5.993, 23.702], [2.716, 9.498, 23.705], [10.369, 7.75, 21.693], [9.12, 7.747, 23.28], [1.194, 2.526, 20.022], [6.533, 9.494, 22.18], [6.183, 2.976, 15.521], [9.12, 0.744, 23.282], [1.12, 5.684, 20.038], [7.646, 4.241, 21.89], [1.122, 9.391, 20.076], [6.25, 6.188, 20.058], [3.867, 0.746, 23.28], [5.119, 0.745, 21.695], [7.648, 0.742, 21.894], [1.353, 0.454, 16.09], [5.12, 7.744, 21.693], [3.867, 7.748, 23.277], [3.869, 4.247, 23.282], [4.844, 1.707, 16.488], [3.567, 7.058, 18.739], [9.178, 2.153, 19.587], [1.283, 6.0, 22.174], [5.174, 4.812, 15.747], [5.717, 5.01, 17.576], [6.533, 5.994, 22.179], [7.647, 7.746, 21.892], [5.119, 4.245, 21.697], [10.37, 0.746, 21.694], [3.97, 9.614, 19.358], [10.416, 5.999, 23.647], [9.207, 5.588, 15.28], [8.495, 6.506, 16.766], [6.49, 7.855, 17.972], [2.397, 7.75, 21.886], [2.398, 0.749, 21.888], [0.719, 7.659, 18.06], [6.532, 2.492, 22.18], [0.182, 0.8, 19.399], [1.28, 9.499, 22.175], [10.213, 1.322, 17.157], [5.234, 7.912, 19.561], [10.411, 9.499, 23.649], [1.284, 2.498, 22.177], [2.722, 2.498, 23.706], [8.183, 4.073, 18.476], [6.852, 6.857, 12.535], [9.279, 9.626, 18.982], [9.032, 6.17, 19.579], [5.158, 9.494, 23.648], [9.12, 4.243, 23.277], [5.164, 2.494, 23.654], [5.166, 5.998, 23.653], [7.968, 9.495, 23.713], [2.398, 4.248, 21.89], [3.207, 0.971, 15.295], [10.032, 4.272, 19.617], [10.37, 4.244, 21.692], [4.389, 8.685, 15.518], [0.159, 9.827, 15.012], [7.818, 7.96, 13.391], [0.696, 5.261, 15.37], [7.793, 2.666, 14.79], [4.738, 6.789, 15.51], [1.284, 8.306, 12.827], [5.345, 10.153, 16.458], [9.26, 7.382, 14.252], [7.839, 9.72, 17.043], [10.396, 8.702, 13.729], [1.687, 0.197, 18.02], [2.945, 4.478, 18.824], [2.662, 8.988, 16.38], [8.98, 3.544, 15.789], [7.59, 2.489, 18.919], [10.399, 3.0, 16.674], [7.73, 0.845, 14.857], [3.67, 0.608, 13.615], [0.102, 4.056, 13.239], [6.767, 9.049, 14.316]]}, "structure_after_r2SCAN": {"cell_angstrom": [10.5, 10.5, 29.0], "elements": "Si Si O O O O Si Si O Si Si Si O O Si O O O O O Si Si Si O Si Si O O Si Si O Si O O O O O Si Si O O O O O O O O O O O Si O Si O O O Si O O O Si O O O O O O O O Si Si O O O O O Hf Hf Hf O O O Hf O O O O O Hf O Hf O Hf O O O O Hf O O Hf O Hf Hf Hf O O Hf Hf O Hf O O O O O Hf O O O O O Hf Hf Hf O Hf O Hf O O O O O O Hf O O O O O Hf O Hf O Al O Al O O O O Ac Al O Ac O O Al Al O Al O O", "tags": "11101110100010000010101010011111000100001110011001001010010111100110010111211111121212222121212112221222111211222212111221212112221111222222112111111111111111111111", "positions_angstrom": [[1.654, 1.558, 11.346], [8.11, 1.04, 9.246], [1.896, 5.683, 9.635], [2.651, 1.291, 7.283], [2.809, 1.297, 12.424], [7.218, 10.442, 12.115], [2.928, 8.219, 12.514], [8.625, 1.405, 6.174], [9.161, 8.937, 12.442], [2.862, 2.906, 7.214], [1.826, 6.92, 8.567], [10.411, 3.842, 6.124], [3.471, 6.715, 12.685], [6.499, 3.457, 7.447], [7.624, 4.631, 7.491], [4.256, 3.054, 6.292], [7.015, 5.874, 6.668], [8.949, 10.359, 5.751], [5.451, 0.786, 13.736], [7.37, 8.236, 5.626], [6.863, 0.045, 13.715], [3.783, 0.12, 7.321], [2.583, 4.248, 10.02], [3.461, 9.398, 6.29], [8.351, 9.689, 11.238], [7.291, 8.768, 8.832], [8.755, 1.414, 7.817], [7.551, 4.972, 14.202], [9.795, 2.952, 12.32], [7.923, 3.887, 10.316], [8.453, 2.617, 13.096], [3.712, 5.126, 12.673], [2.096, 7.242, 5.421], [6.136, 8.044, 7.942], [7.091, 1.838, 5.688], [2.751, 4.293, 13.665], [9.135, 4.276, 7.037], [0.604, 6.722, 5.908], [6.324, 7.329, 6.478], [3.176, 3.6, 8.672], [1.2, 2.592, 15.273], [0.2, 1.615, 12.071], [7.473, 2.383, 9.864], [7.843, 4.937, 9.055], [9.776, 2.42, 5.542], [7.763, 8.411, 10.35], [1.586, 8.379, 9.251], [1.421, 3.504, 6.707], [3.222, 7.095, 7.744], [9.421, 3.734, 10.922], [3.409, 7.758, 6.265], [8.639, 8.682, 7.873], [6.726, 5.258, 12.824], [4.869, 7.239, 5.757], [3.361, 8.857, 11.092], [10.0, 7.893, 5.643], [8.78, 8.806, 6.224], [1.731, 0.34, 10.26], [7.026, 10.352, 9.08], [6.942, 4.402, 11.482], [1.328, 3.976, 14.388], [5.194, 4.851, 13.311], [1.714, 3.035, 10.642], [5.224, 0.85, 7.096], [3.758, 9.966, 8.782], [0.724, 3.876, 17.866], [3.697, 4.595, 11.15], [0.204, 5.249, 5.287], [0.657, 6.54, 7.525], [2.592, 9.533, 9.838], [5.748, 2.313, 6.575], [9.118, 0.279, 10.304], [6.562, 2.254, 20.089], [6.644, 9.47, 19.984], [8.205, 2.344, 23.672], [3.704, 9.196, 13.614], [7.532, 5.804, 18.339], [5.466, 0.577, 19.578], [2.571, 8.592, 18.363], [3.908, 3.555, 16.36], [6.928, 1.186, 17.832], [2.956, 5.849, 23.666], [10.34, 7.738, 19.573], [10.647, 2.347, 23.615], [4.329, 1.747, 18.316], [8.207, 5.843, 23.667], [2.949, 9.348, 23.67], [10.601, 7.6, 21.658], [9.352, 7.596, 23.245], [1.433, 2.38, 19.988], [6.765, 9.344, 22.145], [6.306, 2.87, 15.445], [9.353, 0.593, 23.247], [1.316, 5.554, 20.009], [7.878, 4.091, 21.856], [1.364, 9.235, 20.043], [6.463, 6.048, 20.019], [4.099, 0.595, 23.245], [5.351, 0.594, 21.66], [7.88, 0.592, 21.859], [1.487, 0.329, 16.068], [5.352, 7.593, 21.658], [4.099, 7.597, 23.242], [4.102, 4.096, 23.247], [5.005, 1.605, 16.494], [3.775, 6.942, 18.713], [9.393, 2.022, 19.554], [1.516, 5.849, 22.139], [5.317, 4.704, 15.719], [5.977, 4.874, 17.489], [6.765, 5.843, 22.144], [7.879, 7.596, 21.857], [5.351, 4.095, 21.662], [10.603, 0.595, 21.659], [4.182, 9.486, 19.319], [10.648, 5.848, 23.612], [9.334, 5.499, 15.236], [8.702, 6.414, 16.74], [6.686, 7.711, 17.942], [2.629, 7.6, 21.851], [2.63, 0.599, 21.854], [0.929, 7.549, 18.011], [6.764, 2.341, 22.145], [0.386, 0.655, 19.396], [1.513, 9.349, 22.14], [10.353, 1.186, 17.092], [5.436, 7.772, 19.531], [10.643, 9.349, 23.614], [1.516, 2.348, 22.142], [2.954, 2.348, 23.671], [8.384, 3.936, 18.442], [6.909, 6.803, 12.487], [9.5, 9.488, 18.98], [9.244, 6.041, 19.536], [5.39, 9.344, 23.613], [9.352, 4.093, 23.242], [5.396, 2.344, 23.619], [5.398, 5.848, 23.618], [8.201, 9.345, 23.678], [2.63, 4.098, 21.856], [3.333, 0.9, 15.3], [10.222, 4.146, 19.587], [10.602, 4.094, 21.657], [4.559, 8.588, 15.45], [0.302, 9.696, 14.976], [7.909, 7.869, 13.347], [0.818, 5.206, 15.299], [7.911, 2.557, 14.759], [4.901, 6.698, 15.461], [1.364, 8.248, 12.742], [5.5, 10.051, 16.415], [9.358, 7.283, 14.173], [8.012, 9.597, 17.048], [10.49, 8.605, 13.682], [1.85, 0.072, 17.982], [3.142, 4.267, 18.893], [2.847, 8.882, 16.33], [9.11, 3.443, 15.73], [7.804, 2.354, 18.884], [10.512, 2.873, 16.642], [7.858, 0.746, 14.787], [3.76, 0.554, 13.623], [0.204, 3.995, 13.185], [6.841, 8.959, 14.245]]}, "run_times": ["melt and quench of 2 cells with the learned potential PET-MAD, 64 runs (164 atoms): 2,962 to 7,570 s each on 4 vCPUs (AMD EPYC).", "r²SCAN relaxation, 128 runs (164 atoms): 256 to 1,338 s each on 16 vCPUs (AMD EPYC, Intel Xeon).", "HSE06 single point, 4 runs (164 atoms): 573 to 1,251 s each on 16 vCPUs (AMD EPYC, Intel Xeon)."]}